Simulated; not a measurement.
{"formula": "KOCN", "space_group": "Ima2", "property": "band gap", "method": {"name": "HSE06, without phonons or spin–orbit coupling, but for the values that name the coupling", "program": "dft"}, "notes": ["Coordinates of k are in the reciprocal axes of the conventional cell."], "caution": "The crystal's structure or ground state is in some doubt; see the notes after the results.", "structure": {"cell": {"a": 6.936, "b": 6.031, "c": 6.094}, "sites": [["K", "4a", 0, 0, 0], ["C", "4b", 0.25, 0.0028, 0.4948], ["O", "4b", 0.25, 0.6396, 0.1366], ["N", "4b", 0.25, 0.1404, 0.3557]], "relaxed_in": "r²SCAN", "starting_structure": "a calculated one from the Materials Project"}, "values": {"band_gap_eV": 6.36, "gap_type": "indirect", "valence_top_at": "zone-boundary point k = (1, 0, 0)", "conduction_bottom_at": "Γ", "least_direct_gap_eV": 6.47, "least_direct_gap_at": "Γ", "band_gap_with_spin_orbit_eV": 6.36}, "ground_state": {"method": "r²SCAN", "program": "dft", "energy_above_hull_meV_per_atom": 53, "band_gap_eV": 5.42, "magnetic_order": "none"}, "notes_on_the_results": {"notes": ["Spin–orbit coupling doesn't change the gap in r²SCAN on this structure, and so is taken not to change HSE06's.", "The remaining notes are on the crystal's structure and ground state.", "The crystal lies 53 meV per atom above another structure of this formula, one from our own calculations in space group R-3c."], "on_the_method": {"known_error": "In our tests on 19 crystals other than halides to which it gave over 6 eV, HSE06 missed the measured gap, mostly an edge of absorption, by 0.65 eV on average, and was usually too narrow."}}, "run_times": {"this_property": ["HSE06 single point with band energies (8 atoms, 45 k-points, bands at 6 k-points): 8 s on 16 vCPUs (AMD EPYC).", "r²SCAN+SOC single point with band energies (8 atoms, 4×4×4 k-mesh, with a search for the band edges over many further k-points): 13 s on 16 vCPUs (Intel Xeon).", "Together these used 5.6 vCPU-minutes.", "Of these, the runs added for a study of the band edges with spin–orbit coupling (methods run: r²SCAN+SOC) used 3.5 vCPU-minutes.", "A calculation may also rest on runs that weren't added for it."]}}